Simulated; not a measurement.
{"formula": "Mg3Bi2", "space_group": "P-3m1", "property": "vacancy", "of": {"defect": "Mg vacancy", "charge": 0}, "method": {"name": "r²SCAN+rVV10 supercell, relaxed in a fixed cell", "program": "dft", "known_error": "In 25 pure metals the vacancy's energy was 0.3 eV from the measured one on average and up to 1.1 eV off, and five vacancies other than O's in compounds with a gap were 0.2 to 1.1 eV too low; no alloy or metallic compound was checked, and of magnetic compounds only two oxides, whose O vacancies were 0.3 and 0.9 eV too high."}, "notes": ["Only the neutral defect was calculated, though in a crystal with a gap a charged one may cost less.", "An element's sites are numbered in the order in which the structure lists them.", "The values leave out spin–orbit coupling.", "The remaining notes are on the crystal's structure and ground state.", "Without spin–orbit coupling, the gap in r²SCAN+rVV10 of a compound of Pb, Bi or Po can be far wider than the real one, as it is in PbTe and Bi₂Te₃.", "With spin–orbit coupling a gap in r²SCAN+rVV10 is usually too narrow, so it needn't be nearer the real one than the gap without."], "structure": {"cell": {"a": 4.647, "c": 7.373}, "sites": [["Mg", "1a", 0, 0, 0], ["Mg", "2d", "1/3", "2/3", 0.3711], ["Bi", "2d", "1/3", "2/3", 0.7773]], "relaxed_in": "r²SCAN+rVV10", "starting_structure": "a calculated one from the Materials Project"}, "values": {"formation_energy_with_its_atom_put_in_its_element_eV": null, "element_as": null, "change_of_net_moment_muB": null}, "ground_state": {"method": "r²SCAN+rVV10", "program": "dft", "energy_above_hull_meV_per_atom": 0, "magnetic_order": "none"}, "notes_on_the_results": {"notes": ["Its energy isn't settled. The electrons or holes that it frees crowd the bands of so small a supercell, which can make its energy far too high. In a supercell of 60 atoms that repeats every 11.9 Å, the calculation gave 0.97 eV for the vacancy on Mg1, against hcp Mg (space group P6_3/mmc). That is after 0.52 eV was taken off, by an estimate, for electrons or holes that crowd the bands. A lone vacancy's energy in this crystal may be very different, so nothing here counts as a value. A learned potential (PET-OMat) gave DFT its first guess.", "The remaining notes are on the crystal's structure and ground state.", "Spin–orbit coupling takes the ground state's density of states at the Fermi level from 0.00 to 0.03 per eV per atom."]}, "run_times": {"this_property": ["The learned potential PET-OMat, relaxations of a supercell with a vacancy (59 atoms, 2 defect positions): 57 s on 16 vCPUs (AMD EPYC).", "r²SCAN+rVV10 relaxation in a fixed cell, 3 runs (9 k-points): from 13 s (60 atoms, 4 steps) to 49 s (59 atoms, 5 steps) on 16 vCPUs, summing to 84 s.", "r²SCAN+rVV10 single point, 8 runs (59 atoms): from 11 s (9 k-points) to 73 s (32 k-points) on 16 vCPUs, summing to 4.0 min.", "r²SCAN+rVV10 single point, 2 runs (5 atoms): 6 s (108 k-points) and 11 s (384 k-points) on 4 vCPUs (Intel Xeon).", "Together these used 1.7 vCPU-hours.", "Its runs, timed or not, include those on the perfect crystal, but not any shared ones behind its element's energy."]}}